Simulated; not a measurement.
{"formula": "CuCl", "space_group": "F-43m", "property": "a calculation that gave no result", "of": "the paramagnet's gap, local moments and mass enhancement, from its d electrons' repulsion", "method": {"name": "DFT+DMFT, starting from the crystal as relaxed in r²SCAN", "program": "Quantum ESPRESSO 7.5", "settings": {"double_counting": "following", "bands": "pbesol", "kelvin": 600, "anion_u": true}, "in_general": "Dynamical mean-field theory solves open d shells' density–density repulsion by quantum Monte Carlo, without magnetic order, spin–orbit coupling or correlations between atoms. It starts from DFT, with a fixed U lowering anions' p levels. U is from linear response (±0.5 eV), and J 70% of the atom's. Gaps are mostly within 1 eV of measurement (Fe₂O₃'s is nearly doubled), γ within about threefold. Some Mott insulators stay metallic. This calculation starts from PBEsol's bands. In our tests its gaps on r²SCAN's and PBEsol's bands differed by up to about 0.8 eV, either way. On r²SCAN's its γ was lower in 9 of 10 metals, typically by 15%, and so further below measurement in 8. On r²SCAN's bands over a third of the high-spin oxides of Mn, Fe and Co didn't settle, and so got no values. On PBEsol's, the fluoride MnF₂'s gap is 2 to 4 eV too narrow. Quantum ESPRESSO gives the bands and U. TRIQS gives the orbitals and lattice sums, and w2dynamics the Monte Carlo, which TRIQS repeats. Our own scripts run the loop, fit the self-energy, and derive gaps, masses and γ."}, "notes": ["Its times may leave out other runs that it had begun."], "structure": {"cell": {"a": 5.357}, "sites": [["Cu", "4a", 0, 0, 0], ["Cl", "4c", 0.25, 0.25, 0.25]], "relaxed_in": "r²SCAN", "starting_structure": "a measured one from the Crystallography Open Database"}, "notes_on_the_results": {"notes": ["In PBEsol without spin, the d shell of Cu has under 0.25 states in the nearest 1.5 eV of the filled bands or of the empty ones. That is this method's cut-off, so it finds no open shell to correlate."]}, "run_times": {"this_calculation": ["Quantum ESPRESSO, PBEsol ground state with its orbital projections (2 atoms): 5 s on 16 vCPUs (AMD EPYC)."]}}